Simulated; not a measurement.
{"formula": "NiF2", "space_group": "P4_2/mnm", "property": "sound speeds, the Debye temperature, and rough estimates of the thermal conductivity", "method": {"name": "Christoffel's equation for sound, starting from the crystal as relaxed in LAK", "program": "VASP 6.6.1", "in_general": "The elastic constants, from strained cells in the ground state's own method, give the speeds and the Debye temperature. Cahill's model gives the conductivity of a glass, and Slack's formula a rough one for the crystal, with no scattering calculated and the anharmonicity guessed from Poisson's ratio. In our test on 51 measured crystals, with r²SCAN's elastic constants, Slack's was typically off by a factor of 2.6, either way. The ground state's own program gives the stresses. Our own scripts fit the elastic constants to them, and apply the published formulas."}, "caution": "Some of these results are doubtful; see the notes after them.", "structure": {"cell": {"a": 4.684, "c": 3.104}, "sites": [["Ni", "2a", 0, 0, 0], ["F", "4f", 0.3033, 0.3033, 0]], "relaxed_in": "LAK", "starting_structure": "a measured one from the Crystallography Open Database"}, "values": {"longitudinal_sound_speed_of_a_polycrystal_in_km/s": null, "shear_sound_speed_of_a_polycrystal_in_km/s": null, "Debye_mean_of_the_sound_speeds_in_km/s": null, "highest_sound_speed_in_any_direction_in_km/s": null, "lowest_sound_speed_in_any_direction_in_km/s": null, "acoustic_impedance_of_a_polycrystal_in_MRayl": null, "Debye_temperature_from_the_elastic_constants_in_K": null, "least_lattice_thermal_conductivity_at_300_K_by_Cahill's_model_in_W/(m_K)": null, "lattice_thermal_conductivity_at_300_K_by_Slack's_formula_in_W/(m_K)": null}, "notes_on_the_results": {"notes": ["Sound, from the elastic constants by VASP's LAK: not settled. A strained cell lies 0.7 meV per atom lower than it would if its stress were linear in the strain, so the stresses give no reliable elastic constants. That can happen where a strain lets an open shell's orbitals or spins settle into another state, or where the crystal is near an instability."]}, "run_times": {"this_calculation": ["The learned potential PET-OMat, finite-difference Hessian to precondition DFT's relaxation, 5 runs (6 atoms): 7 to 8 s each on 4 vCPUs (Intel Xeon), summing to 37 s.", "VASP, LAK relaxation in a fixed cell for the elastic constants, 5 runs (6 atoms, 250 k-points, spin-polarised): from 88 s (1 step) to 8.6 min (6 steps) on 16 vCPUs, summing to 21 min.", "Together these used 5.7 vCPU-hours."]}}